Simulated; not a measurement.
{"property": "formation energy and charge levels of a defect in a 2D semiconductor or insulator", "host": "monolayer PtS₂ (1T)", "formula": "PtS2", "defect": "an adatom of S", "symbol": "S_ad", "series": ["Adatoms on monolayer PtS₂, with what is put in changing", "Monolayers with S as an adatom, with the host changing"], "method": "Plane-wave PAW DFT in our DFT code, on a free-standing monolayer that repeats only in its plane, with no symmetry and no vibrations. r²SCAN+rVV10 made 83 rough relaxations in a cell of 36 sites at one k-point, from different sites, remade bonds, random moves and net spins, and from the lowest neutral shapes among 120 relaxations in the learned potential PET-MAD and in another. r²SCAN+rVV10 relaxed the lowest few at each charge in the main cell of 75 sites at Γ, and HSE06, which has no dispersion here, relaxed the lowest few of those, and each charge's shape at the next. r²SCAN+rVV10 also tried HSE06's lowest. rev-vdW-DF2 relaxed only r²SCAN+rVV10's lowest, or failing that HSE06's. Each of these three functionals has its own lattice, which is held. Forces were brought under 0.025 eV/Å. The charges from −2 to +2 were tried. The screened hybrid is a single point on HSE06's structure. It is r²SCAN with a share of exact exchange that follows the sheet's calculated screening, from 7% at short range to 100% at long range. Spin–orbit coupling is only in the values that name it, which are single points with any moment along the normal. Each listed charge's lowest state in the main cell was tested by our DFT code's search for lower electronic states. A charged cell is corrected to a lone defect by our own form of the dielectric-slab correction (after Komsa and others, Phys. Rev. X 4, 031044), with r²SCAN+rVV10's static polarisabilities and the far atoms' potentials. The large cell has 192 sites.", "lab_check_and_known_error": "This kind missed its lab check for levels, sites and ionisation energies, and passed it for the type of doping. The levels were measured by tunnelling in Mo and W dichalcogenides on substrates, while these sheets are free, and are themselves uncertain by 0.1 to 0.35 eV. With spin–orbit shifts added, HSE06's one-electron levels missed 21 measured depths by 0.30 eV on average (14% of the gap, against a mark of 10%), mostly by being shallower, and ordered 87% of clearly different pairs rightly. Its charge transition levels missed 12 by 0.29 eV (15%), the screened hybrid's by 0.27 (14%), and both ordered only 55% rightly. HSE06 had the measured type of doping in 24 of 26 cases, and the site, shape or spin in 10 of 14, some of them measured on thicker crystals, and two hosts' ionisation energies missed by 3% on average. Before doubtful measurements were set aside those were 25 of 29, 10 of 15 and, for three hosts, 6%. No formation energy was checked against a measurement. In r²SCAN+rVV10, and mostly in Mo and W dichalcogenides, a cell about twice as large moved formation energies and levels by 0.02 eV on average (under 1% of the mean energy or gap), though a shallow carrier's can move by 0.2. In that functional VASP repeated 49 formation energies to 0.02 eV on average (0.7% of their mean size), and 99 levels to under 0.01 eV (0.3% of the gap). In 59 cases from across this kind, a search with three times the starts found an HSE06 state that was over 0.1 eV lower (4% of a typical gap) at 10 of 195 charges, by up to 0.85 eV, though at none in a Mo or W dichalcogenide.", "definitions": "A defect counts as named while its guests stay near their sites and no other atom leaves its own by most of a bond. Other defects of the same atoms, such as swaps, weren't searched in full. Charge transition levels are thermodynamic, between the lowest shapes and spins found at each charge, and include the weakly screened energy of charging a sheet in vacuum. Of the band gaps, only the screened hybrid's and G₀W₀'s have that energy too, so a level just beyond another method's edge (a negative depth) can be inside a free sheet's gap. The screened hybrid's depths can be a few tenths of an eV too large, as its gap is mostly wider than G₀W₀'s and lacks spin–orbit coupling. A substrate or a dielectric would narrow the gap, and make donors and acceptors shallower. A carrier spreads over the cell if its mean weight on the outer half of the atoms is over 60% of that on all. A charge that is only such a carrier isn't counted, and a method that doesn't hold a charge has no value for its levels. A defect that is positive at mid-gap acts as a donor, and one that is negative as an acceptor, while a neutral one may still be a deep trap. There two charges are given where a level lies within 0.1 eV, and a neutral defect's spread carrier counts as given up. The screening length is 2π times the in-plane polarisability. One-electron levels are Kohn–Sham eigenvalues above that method's valence band, aligned by the far atoms with no charge correction. They're among the ten bands on either side of the last filled one, less those that spread over the cell. Without spin or spin–orbit coupling each holds two electrons. HSE06's solid reservoirs have r²SCAN+rVV10's cells, which are scaled to its own minimum unless they hold layers, chains or molecules. In a limit that is rich in one of the host's elements, the monolayer sets the other's, and no further compound is considered. A method in which the monolayer is unstable against its elements has no such limits. Heights count from the bent sheet, and nearest atoms are in Å from the defect's middle, with z along the normal. Moments are Hirshfeld's. A small v is a vacancy.", "notes": ["HSE06 suits metals poorly, so its formation energies that rest on metallic Pt are less sure, though the levels don't rest on that. In HSE06, r²SCAN+rVV10 and rev-vdW-DF2 that metal has a cohesion of about 4.9, 6.1 and 5.9 eV an atom.", "S_ad(-1) is counted, in r²SCAN+rVV10 and the runs that start from it, with another shape. There: One S lies 1.93 Å beyond the sheet's outer plane of atoms, in line with a site of S along the normal, with 1 S at 1.93 Å.", "In HSE06 the level to the charge +2 lies well inside the valence band, and isn't listed.", "In HSE06 the level to the charge -2 lies well inside the conduction band, and isn't listed.", "In the screened hybrid the charge -1 is stable over less than 0.15 eV, which is within the method's error."], "host_values": {"lattice_constants_Å": {"HSE06": [3.525], "r²SCAN+rVV10": [3.524], "rev-vdW-DF2": [3.551]}, "bonds_in_HSE06_Å": {"Pt–S": [2.38]}, "band_gap_eV": {"HSE06": 2.69, "screened hybrid": 3.16, "r²SCAN+rVV10": 2.06, "rev-vdW-DF2": 1.76, "r²SCAN+rVV10 with spin–orbit coupling": 2.02, "G₀W₀ from r²SCAN, on HSE06's structure": 3.03}, "valence_band_from_the_vacuum_eV": {"HSE06": -7.02, "screened hybrid": -7.26, "r²SCAN+rVV10": -6.68, "rev-vdW-DF2": -6.56, "r²SCAN+rVV10 with spin–orbit coupling": -6.6}, "static_screening_length_in_r²SCAN+rVV10_Å": 37.1, "carriers_trapped_by_the_perfect_sheet": {"about": "In the same cells and methods, the sheet with no defect was searched for a pair of holes or of electrons that traps itself, from joined atoms and broken bonds, and in HSE06 for a single carrier, from a few distortions. A positive depth means that they are lower trapped than in the band, and a negative one that the state is metastable. No barrier to trapping was calculated, and none of this was checked against a measurement.", "states": [{"carriers": "an electron", "structure_in_HSE06": "No bond is made or broken. The largest moment is 0.37 μB, on Pt.", "transition": "(0/-1)", "below_the_conduction_band_eV": {"HSE06": -0.29, "screened hybrid": 0.0}}, {"carriers": "a hole", "structure_in_HSE06": "No bond is made or broken. The largest moment is 0.27 μB, on S.", "transition": "(+1/0)", "above_the_valence_band_eV": {"HSE06": -0.38}}]}, "formation_energy_eV_per_formula_unit": {"HSE06": -1.43, "r²SCAN+rVV10": -1.1, "rev-vdW-DF2": -0.99}}, "formation_energy_when_neutral_eV": {"caution": "Some of these results are doubtful; see the notes after them.", "from α-S": {"HSE06": 0.73, "r²SCAN+rVV10": 0.65, "rev-vdW-DF2": 0.56, "r²SCAN+rVV10 in the large cell": 0.68}, "Pt-rich": {"HSE06": 1.44, "r²SCAN+rVV10": 1.2, "rev-vdW-DF2": 1.06}, "S-rich": {"HSE06": 0.73, "r²SCAN+rVV10": 0.65, "rev-vdW-DF2": 0.56}, "notes_on_the_results": {"caution": ["The defect overlaps its images, so this value depends on the cell's size. In r²SCAN+rVV10 it moves by +0.13 eV from Γ to the zone's boundary."]}}, "energy_released_as_the_free_neutral_atom_joins_the_sheet_eV": {"HSE06": 2.1, "r²SCAN+rVV10": 2.42, "rev-vdW-DF2": 2.59, "r²SCAN+rVV10 in the large cell": 2.39}, "charge_with_the_Fermi_level_at_mid_gap": {"HSE06": "0", "screened hybrid": "0", "r²SCAN+rVV10": "0", "rev-vdW-DF2": "0"}, "charges_stable_within_the_gap": {"HSE06": [0], "screened hybrid": [1, 0, -1]}, "charge_transition_levels": [{"transition": "(+1/0)", "from_the_vacuum_eV": {"HSE06": -7.03, "screened hybrid": -7.01, "r²SCAN+rVV10": -6.9, "rev-vdW-DF2": -6.9, "r²SCAN+rVV10 with spin–orbit coupling": -6.86, "r²SCAN+rVV10 in the large cell": -6.87}, "above_the_valence_band_eV": {"HSE06": -0.01, "screened hybrid": 0.26, "r²SCAN+rVV10": -0.22, "rev-vdW-DF2": -0.34, "r²SCAN+rVV10 with spin–orbit coupling": -0.26, "r²SCAN+rVV10 in the large cell": -0.19}, "below_the_conduction_band_eV": {"HSE06": 2.7, "screened hybrid": 2.9, "r²SCAN+rVV10": 2.28, "rev-vdW-DF2": 2.1, "r²SCAN+rVV10 with spin–orbit coupling": 2.28, "r²SCAN+rVV10 in the large cell": 2.25}}, {"transition": "(0/-1)", "from_the_vacuum_eV": {"HSE06": -4.16, "screened hybrid": -4.23, "r²SCAN+rVV10": -4.29, "rev-vdW-DF2": -4.36, "r²SCAN+rVV10 with spin–orbit coupling": -4.27, "r²SCAN+rVV10 in the large cell": -4.4}, "above_the_valence_band_eV": {"HSE06": 2.86, "screened hybrid": 3.04, "r²SCAN+rVV10": 2.38, "rev-vdW-DF2": 2.21, "r²SCAN+rVV10 with spin–orbit coupling": 2.33, "r²SCAN+rVV10 in the large cell": 2.28}, "below_the_conduction_band_eV": {"HSE06": -0.17, "screened hybrid": 0.12, "r²SCAN+rVV10": -0.32, "rev-vdW-DF2": -0.45, "r²SCAN+rVV10 with spin–orbit coupling": -0.31, "r²SCAN+rVV10 in the large cell": -0.22}, "notes_on_the_results": {"caution": ["In HSE06 and the screened hybrid the perfect sheet's own level for trapped electrons is deeper than this one or within 0.2 eV of it, so in this step the defect holds them little better, if at all. At the charge -1, r²SCAN+rVV10 has another shape or spin than HSE06, and rev-vdW-DF2 starts from that."]}}], "agreement_of_the_methods": "HSE06, r²SCAN+rVV10 and rev-vdW-DF2 agree on the sign of the formation energy from the elements, and span 0.17 eV, or 23% of the largest. HSE06, screened hybrid, r²SCAN+rVV10 and rev-vdW-DF2 agree on its charge at mid-gap. From the vacuum, the 4 functionals' (+1/0) levels span 0.13 eV, or 5% of HSE06's gap. From the vacuum, the 4 functionals' (0/-1) levels span 0.20 eV, or 7% of HSE06's gap.", "states": [{"charge": 1, "method": "HSE06", "net_spin_μB": 1, "structure": "One S lies 1.93 Å beyond the sheet's outer plane of atoms, in line with a site of S along the normal, with 1 S at 1.94 Å.", "largest_moments_μB": ["S 0.61", "S 0.11", "S 0.09"], "Bader_charges_e": ["S +0.11"], "one_electron_levels_in_the_gap_eV": {"HSE06": ["2.40: up, empty, 59% on S, 41% on Pt", "2.62: up, empty, 62% on S, 38% on Pt", "0.68: down, empty, 85% on S, 15% on Pt", "2.45: down, empty, 60% on S, 40% on Pt"], "r²SCAN+rVV10 with spin–orbit coupling": ["0.13: empty", "1.77: empty", "1.81: empty"]}, "charge_correction_eV": 0.85, "nearest_atoms": ["S 0.00 0.00 3.20", "S 0.00 0.11 1.26", "Pt 0.00 -2.02 0.05", "Pt -1.80 1.07 0.06", "Pt 1.80 1.06 0.06"], "next_states_found": [{"higher_by_eV": {"HSE06": 0.12}, "net_spin_μB": 1, "structure": "One S lies 0.96 Å beyond the sheet's outer plane of atoms, with 1 S at 1.97 Å and 1 Pt at 2.31 Å. Of the host's atoms, these have drawn apart: Pt–S from 2.38 to 3.38 Å. The sheet bends by 0.2 Å across the cell."}]}, {"charge": 0, "method": "HSE06", "net_spin_μB": 0, "structure": "One S lies 0.98 Å beyond the sheet's outer plane of atoms, with 1 S at 1.98 Å and 1 Pt at 2.32 Å. Of the host's atoms, these have drawn apart: Pt–S from 2.38 to 3.31 Å. The sheet bends by 0.2 Å across the cell.", "Bader_charges_e": ["S -0.11"], "one_electron_levels_in_the_gap_eV": {"HSE06": ["0.04: filled, 77% on S, 23% on Pt", "0.13: filled, 83% on S, 17% on Pt"], "r²SCAN+rVV10 with spin–orbit coupling": ["0.07 (×4): filled"]}, "nearest_atoms": ["S 0.00 0.00 2.41", "S 1.62 -0.94 1.76", "Pt -1.00 0.57 0.39", "S -0.98 2.69 1.41", "S -2.82 -0.50 1.41", "Pt 2.77 0.43 0.24", "Pt 1.01 -2.61 0.24", "S 0.87 1.39 -0.83", "S -0.77 -1.45 -0.83"], "next_states_found": [{"higher_by_eV": {"HSE06": 0.08}, "net_spin_μB": 0, "structure": "One S lies 1.86 Å beyond the sheet's outer plane of atoms, in line with a site of S along the normal, with 1 S at 1.92 Å."}]}, {"charge": -1, "method": "HSE06", "net_spin_μB": 1, "structure": "One S lies 0.96 Å beyond the sheet's outer plane of atoms, with 1 S at 1.99 Å and 1 Pt at 2.31 Å. Of the host's atoms, these have drawn apart: Pt–S from 2.38 to 3.32 Å. The sheet bends by 0.2 Å across the cell.", "largest_moments_μB": ["Pt 0.38", "S 0.19", "S 0.18"], "Bader_charges_e": ["S -0.15"], "one_electron_levels_in_the_gap_eV": {"HSE06": ["0.04 (×2): up, filled, 79% on S, 21% on Pt", "0.11: up, filled, 74% on S, 26% on Pt", "0.22: up, filled, 83% on S, 17% on Pt", "1.85: up, filled, 64% on S, 36% on Pt", "0.07: down, filled, 74% on S, 26% on Pt", "0.11: down, filled, 77% on S, 23% on Pt", "0.19: down, filled, 82% on S, 18% on Pt", "0.37: down, filled, 81% on S, 19% on Pt"], "r²SCAN+rVV10 with spin–orbit coupling": ["0.04 (×2): filled", "0.27: filled", "0.30: filled", "0.38: filled", "0.41: filled", "1.87: filled"]}, "charge_correction_eV": 0.8, "nearest_atoms": ["S 0.00 0.00 2.40", "S 1.61 -0.95 1.73", "Pt -1.05 0.54 0.41", "S -1.02 2.67 1.41", "S -2.87 -0.53 1.44", "Pt 2.74 0.42 0.22", "Pt 0.97 -2.64 0.27", "S 0.82 1.36 -0.82", "S -0.83 -1.52 -0.77"], "next_states_found": [{"higher_by_eV": {"HSE06": 0.02}, "net_spin_μB": 1, "structure": "One S lies 1.94 Å beyond the sheet's outer plane of atoms, leaning from its nearest atom, with 1 S at 1.95 Å."}, {"higher_by_eV": {"HSE06": 0.06}, "net_spin_μB": 1, "structure": "One S lies 1.94 Å beyond the sheet's outer plane of atoms, in line with a site of S along the normal, with 1 S at 1.93 Å."}]}], "lowest_neutral_shapes_of_the_search": [{"method": "r²SCAN+rVV10, roughly, in the small cell", "above_the_lowest_eV": 0.0, "net_spin_μB": 0, "structure": "One S lies 1.88 Å beyond the sheet's outer plane of atoms, in line with a site of S along the normal, with 1 S at 1.92 Å."}, {"method": "r²SCAN+rVV10, roughly, in the small cell", "above_the_lowest_eV": 0.09, "net_spin_μB": 0, "structure": "One S lies 1.00 Å beyond the sheet's outer plane of atoms, with 1 S at 1.98 Å and 1 Pt at 2.32 Å. Of the host's atoms, these have drawn apart: Pt–S from 2.39 to 3.30 Å."}, {"method": "r²SCAN+rVV10, roughly, in the small cell", "above_the_lowest_eV": 2.3, "net_spin_μB": 0, "structure": "One S lies 1.35 Å beyond the sheet's outer plane of atoms, bridging two atoms, with 2 S at 2.08 Å. Of the host's atoms, these have drawn apart: Pt–S from 2.39 to 3.33 Å and Pt–S from 2.39 to 3.35 Å. The sheet bends by 0.2 Å across the cell."}], "run_times": ["r²SCAN+rVV10 single point in our DFT code (36 atoms): 13 s on 4 vCPUs (AMD EPYC).", "r²SCAN+rVV10 rough relaxations of the search, up to eight in turn, in our DFT code, 14 runs (37 atoms): 99 to 1,823 s each on 4 vCPUs (AMD EPYC, Intel Xeon).", "relaxations with a learned potential, and not DFT (37 atoms): 10 s on one shared H100.", "relaxations with the learned potential PET-MAD, and not DFT (37 atoms): 65 s on 16 vCPUs (AMD EPYC).", "r²SCAN+rVV10 single point in our DFT code, 7 runs (75 to 76 atoms): 23 to 67 s each on 16 vCPUs (AMD EPYC).", "r²SCAN+rVV10 relaxation in our DFT code, 13 runs (76 atoms): 42 to 213 s each on 16 vCPUs (AMD EPYC, Intel Xeon).", "HSE06 single point in our DFT code (75 atoms): 12 s on one H200.", "HSE06 relaxation in our DFT code (76 atoms): 15 s on one H100.", "HSE06 relaxation in our DFT code, 8 runs (76 atoms): 9 to 21 s each on one H200.", "HSE06 relaxation in our DFT code, 10 runs (76 atoms): 89 to 850 s each on 16 vCPUs (AMD EPYC, Intel Xeon).", "HSE06 search for a lower electronic state in our DFT code, 4 runs (76 atoms): 264 to 887 s each on 32 vCPUs (AMD EPYC, AMD EPYC 9755, Intel Xeon).", "r²SCAN+rVV10 search for a lower electronic state in our DFT code, 8 runs (76 atoms): 100 to 646 s each on 16 vCPUs (AMD EPYC, Intel Xeon).", "screened hybrid single point in our DFT code (75 atoms): 20 s on one H200.", "screened hybrid single point with a search for a lower electronic state in our DFT code (76 atoms): 844 s on 32 vCPUs (AMD EPYC 9755).", "rev-vdW-DF2 single point in our DFT code (75 atoms): 12 s on 16 vCPUs (AMD EPYC).", "rev-vdW-DF2 relaxation with a search for a lower electronic state in our DFT code, 5 runs (76 atoms): 44 to 247 s each on 16 vCPUs (AMD EPYC, Intel Xeon).", "r²SCAN+rVV10 spin–orbit single point in our DFT code (75 atoms): 12 s on one H200.", "r²SCAN+rVV10 spin–orbit single point with a search for a lower electronic state in our DFT code (76 atoms): 547 s on 32 vCPUs (Intel Xeon).", "r²SCAN+rVV10 single point in our DFT code (192 atoms): 13 s on one H200.", "r²SCAN+rVV10 relaxation in our DFT code (193 atoms): 597 s on 32 vCPUs (Intel Xeon).", "HSE06 search for a lower electronic state in our DFT code, 3 runs (76 atoms): 18 to 32 s each on one H200.", "screened hybrid single point with a search for a lower electronic state in our DFT code, 3 runs (76 atoms): 27 to 68 s each on one H200.", "r²SCAN+rVV10 spin–orbit single point with a search for a lower electronic state in our DFT code, 2 runs (76 atoms): 15 to 21 s each on one H200.", "r²SCAN+rVV10 relaxation in our DFT code, 3 runs (193 atoms): 17 to 20 s each on one H200.", "r²SCAN+rVV10 spin–orbit single point with a search for a lower electronic state in our DFT code, 2 runs (76 atoms): 18 to 22 s each on one H100.", "screened hybrid single point with a search for a lower electronic state in our DFT code (76 atoms): 31 s on one H100.", "r²SCAN+rVV10 relaxation in our DFT code (193 atoms): 21 s on one H100."]}